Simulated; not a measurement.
{"formula": "Sr6Si2NF", "space_group": "Fm-3m", "property": "Seebeck coefficient against doping and temperature", "of": {"carriers": "holes"}, "method": {"name": "Boltzmann equation at a constant relaxation time, on HSE06's bands with spin–orbit coupling, as our own script fitted them to its levels and r²SCAN's", "program": "The DFT code and BoltzTraP2 26.3.1", "known_error": "In our tests on 16 doped crystals with gaps under 1 eV in r²SCAN, it missed 66 measured coefficients by 20 μV/K in the median, and nine in ten by under 70."}, "notes": ["BoltzTraP2 interpolated the bands from 87 k-points that symmetry leaves distinct, and misses further points near the edges by about 3 meV.", "Each mass is that of one parabolic band with as many holes and the same conductivity or Seebeck coefficient. Those are of the holes alone, and count the undoped crystal's own among them.", "While one sign of carrier conducts, the coefficient depends on how the relaxation time changes with energy, and not on its length. The second set of values has scattering in proportion to the density of states, which in doped crystals missed measurements by more, nearly always falling short, and sometimes had the wrong sign.", "The highest power factor is sought among the dopings of 10¹⁷ to 10²¹ per cm³ that give the coefficient the carriers' own sign, and leave the Fermi level within 0.5 eV of the gap.", "Doping only moves the Fermi level in the static crystal's bands, which is crude at 10²¹ per cm³. Phonon drag and polarons are left out, and whether the crystal can be so doped or so heated isn't calculated."], "caution": "Some of these results are doubtful; see the notes after them.", "values": {"net_doping_per_cm3": [1e+18, 1e+19, 1e+20, 1e+21], "seebeck_coefficient_microvolt_per_K": {"300 K": [374, 192, 62, 18], "600 K": [372, 281, 118, 40], "900 K": [121, 289, 165, 61]}, "seebeck_coefficient_with_scattering_by_density_of_states_microvolt_per_K": {"300 K": [294, 127, 21, -15], "600 K": [273, 208, 54, -23], "900 K": [37, 200, 88, -23]}, "conductivity_over_relaxation_time_1e18_per_ohm_m_s": {"300 K": [0.2, 2.0, 16, 70], "600 K": [0.22, 1.8, 15, 68], "900 K": [0.8, 1.7, 13, 64]}, "undoped_seebeck_coefficient_microvolt_per_K": {"300 K": 20, "600 K": 67, "900 K": 66}, "undoped_seebeck_coefficient_with_scattering_by_density_of_states_microvolt_per_K": {"300 K": -116, "600 K": -30, "900 K": -6}, "undoped_conductivity_over_relaxation_time_1e18_per_ohm_m_s": {"300 K": 0.0011, "600 K": 0.12, "900 K": 0.78}, "undoped_carriers_of_each_sign_per_cm3": {"300 K": 2500000000000000.0, "600 K": 3.8e+17, "900 K": 2.9e+18}, "fermi_level_below_the_valence_band_top_eV": {"300 K": [-0.04, 0.03, 0.17, 0.5], "600 K": [-0.14, -0.02, 0.15, 0.48], "900 K": [-0.19, -0.1, 0.11, 0.45]}, "conductivity_mass_in_electron_masses": {"300 K": [0.14, 0.14, 0.17, 0.4], "600 K": [0.16, 0.16, 0.19, 0.41], "900 K": [0.19, 0.19, 0.22, 0.44]}, "seebeck_mass_in_electron_masses": {"300 K": [0.4, 0.42, 0.45, 0.61], "600 K": [0.44, 0.44, 0.47, 0.67], "900 K": [0.47, 0.48, 0.51, 0.7]}, "highest_power_factor_over_relaxation_time_1e10_W_per_m_K2_s": {"300 K": 8.3, "600 K": 21, "900 K": 35}, "doping_at_that_power_factor_per_cm3": {"300 K": 3e+19, "600 K": 6e+19, "900 K": 1e+20}, "seebeck_coefficient_at_that_power_factor_microvolt_per_K": {"300 K": 130, "600 K": 146, "900 K": 148}, "gap_of_these_bands_eV": 0.38}, "structure": {"cell": {"a": 10.157}, "sites": [["Sr", "24e", 0.2434, 0, 0], ["Si", "8c", 0.25, 0.25, 0.25], ["N", "4a", 0, 0, 0], ["F", "4b", 0.5, 0.5, 0.5]], "relaxed_in": "r²SCAN+rVV10", "starting_structure": "a calculated one from the Alexandria database"}, "ground_state": {"method": "r²SCAN+rVV10", "program": "dft", "energy_above_hull_meV_per_atom": 20, "magnetic_order": "none"}, "notes_on_the_results": {"notes": ["The bands are r²SCAN's, corrected by a fit to HSE06's own levels at 50 k-points. Near the edges the fit misses a point that is left out of it by about 4 meV, on average.", "The bands have a gap of 0.38 eV, against a gap of 0.19 eV in r²SCAN with spin–orbit coupling. HSE06 was made self-consistent on a thin k-mesh, which can widen a narrow gap by about 0.05 eV.", "Within 0.3 eV of their top, the valence bands have maxima at Γ (one valley, shared by 2 bands) and at Γ (one valley, 0.03 eV lower).", "The undoped crystal's own electrons and holes change the coefficient by 10 μV/K or more up to 10¹⁸ per cm³ at 600 K and up to 10¹⁹ at 900 K, and the second set's often at heavier doping and lower temperature too. Those values hang on the gap, and on giving electrons and holes the same relaxation time.", "The undoped values hang on the gap, and the coefficient above all on the assumption that electrons and holes have the same relaxation time. At 300, 600 and 900 K the two sets disagree even in its sign, so the bands alone don't settle it. At 300 K they hold only for a perfect crystal, since a real one's defects can outnumber so few carriers.", "The remaining notes are on the crystal's structure and ground state.", "In r²SCAN+rVV10, a gap as narrow as this crystal's is often half the real one, or less."]}, "run_times": {"this_property": ["r²SCAN single point, 2 runs (10 atoms): 8 s (4×4×4 k-mesh) and 8 s (6×6×6 k-mesh) on 4 vCPUs (AMD EPYC).", "r²SCAN single point with band energies, 4 runs (10 atoms, 5×5×5 k-mesh): from 7 s (bands at 2 k-points) to 12 s (bands at 32 k-points) on 4 vCPUs (AMD EPYC), summing to 38 s.", "r²SCAN+SOC single point with band energies, 4 runs (10 atoms, 4×4×4 k-mesh): from 8 s (bands at 33 k-points) to 19 s (bands at 24 k-points) on 16 vCPUs, summing to 51 s.", "r²SCAN+SOC single point with band energies (10 atoms, 4×4×4 k-mesh, bands at 3 k-points): 20 s on 4 vCPUs (Intel Xeon).", "Gaussian-process model of a hybrid's correction to the bands, 3 runs: 1 s each on 4 vCPUs (Intel Xeon), summing to 3 s.", "HSE06+SOC single point with band energies, 2 runs (10 atoms, 16 k-points, light settings): 54 s (bands at 27 k-points) and 70 s (bands at 20 k-points) on 16 vCPUs.", "BoltzTraP2, band interpolation and Boltzmann transport (10 atoms, 11 bands, 87 irreducible k-points): 6 s on 4 vCPUs (Intel Xeon).", "BoltzTraP2, band interpolation and search for valleys (10 atoms, 11 bands, 87 irreducible k-points): 5 s on 4 vCPUs (Intel Xeon).", "Together these used 53 vCPU-minutes."]}}